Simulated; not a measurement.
{"property": "binding of a point defect to a dislocation", "host": "InP", "host_structure": "zinc-blende", "dislocation": "90° Shockley partial", "burgers_vector": "1/6⟨112⟩, 2.41 Å long", "line": "⟨110⟩", "glide_plane": "{111}", "core": "P core", "form": "glide set, with the double-period reconstruction", "defect": "Ga in place of P", "series": ["Substitutes for P, and its vacancy, at the 90° Shockley partial (P core; double period) in InP, by defect", "Ga in place of P at the dislocations of InP, by dislocation"], "definition": "The defect's energy in the perfect crystal less that at its best place found at the core, each over the same cell without it, so that a positive value means attraction. The defect is defined by the atoms added and removed, and may take any shape. The main value has the Fermi level at the middle of each method's own gap, and on each side the charge that HSE06 makes stable there, among those found. The cores' own bands keep their filling.", "cell": "A periodic cell of 576 atoms, 16.7 Å long along the line, has two straight dislocations of opposite sign, joined by a ribbon of intrinsic stacking fault. Each lies 20 Å from the nearest other, and the cell was strained to cancel its mean stress, except along the line. The two cores are chemically unlike, and can carry opposite charges, which shifts each one's electrostatic potential. One dislocation takes the defect.", "method": "Plane-wave PAW DFT in our DFT code, at 0 K, with no vibrations or spin–orbit coupling. Every run has a cutoff of 330 eV (the middle of its fade, and below the program's default for many elements) and Gaussian smearing of 0.01 eV. r²SCAN relaxed the structures, at its own lattice. The values in HSE06 and a dielectric-dependent r²SCAN hybrid (10.3% exact exchange, which is 1/ε∞ in r²SCAN) are single points on those. Each supercell's energy follows our DFT code's search for lower electronic states, magnetic ones included. The reference is a perfect supercell of 576 atoms with the same length along the line. Forces are under 0.02 eV/Å, at the k-point (¼, ¼, ¼). Charged cells have Kumagai and Oba's correction, with r²SCAN's static permittivity (a mean of 12.7), and the two cells are aligned by the potential at the atoms farthest from the cores. A charge counts only where our own test finds its carriers bound to the defect, and not spread through the cell or along a core. A carrier that only a hybrid's own relaxation would trap is missed.", "search": "At the core the learned potential PET-MAD made 66 relaxations, from unlike sites and from random leaps. At each charge of the main search another learned potential relaxed 46 starts. DFT relaxed 15 structures: the lowest of those and some sites picked for their strain or bonding, and at other charges its own lowest and some with a bond opened. The perfect crystal was searched likewise, with 11 in DFT.", "known_errors": "This kind of calculation missed its small check against measurements. In Si, r²SCAN binds neutral O 44% and neutral B 90% more strongly than measured, and neutral Au 53% more weakly, though measurements average over sites. A weaker check of sites, mostly against images of nitride alloys, passed with 9 of 10: in eight cases in GaN, AlN and diamond (four from one experiment) r²SCAN puts the solute on the observed side of the core, as its size alone would, and in GaN it picks the dislocation that gathers more Al, but not the one that gathers more Mg. Binding energies in other hosts, and the charge levels, are unchecked. In 15 repeats, a cell with 1.8 times the atoms changed r²SCAN's binding by 0.025 eV (3%) on average, and by up to 0.08 eV (20%) for a charged dopant in GaAs. In 5, a longer line changed it by 0.016 eV (1%) on average. In 29 random cases, two searches from different seeds, one twice as wide and neither with exchanges of atoms, gave main values within 0.05 eV in 25. For a vacancy and an interstitial in SiC they differed by 0.6 and 0.7 eV (19 and 66%). In 6 cases the energy at some charge differed by over 0.1 eV, so the other charges and the levels are less sure. On 67 bindings in 14 semiconductors, r²SCAN in VASP differed by 0.024 eV (2%) on average, and at most by 0.18 eV (43%), for Cu in InP. That leaves out five in which VASP ended in another spin state, and those in which it gave no value. In 58 tests of r²SCAN, PBEsol and RPBE on small cells, these settings gave forces within 0.5% of those at 600 eV with the default cores.", "doubts": ["Some of these results are doubtful; see the notes after them."], "charge": {"at_the_core": 0, "in_the_perfect_crystal": 0}, "binding_energy_eV": {"r²SCAN": 1.75, "HSE06": 1.91, "dielectric-dependent r²SCAN hybrid": 1.83}, "agreement": "All find attraction. They span 0.16 eV, or 9% of their mean size.", "by_charge": {"+2": {"r²SCAN at the core": "changes the other dislocation's bonds, probably by passing carriers to it", "r²SCAN in the perfect crystal": "4 In at 2.59–2.95 Å, 0.0 μB, and metastable, as freeing carriers to a band gains 0.26 eV"}, "+1": {"r²SCAN at the core": "not calculated", "r²SCAN in the perfect crystal": "4 In at 2.71 Å, 3.0 μB"}, "0": {"r²SCAN at the core": "1 P + 2 In at 2.33–2.79 Å, 0.0 μB", "r²SCAN in the perfect crystal": "4 In at 2.62–2.65 Å, 2.0 μB", "binding_eV": {"r²SCAN": 1.75, "HSE06": 1.91}}, "−1": {"r²SCAN at the core": "1 P + 3 In at 2.36–2.77 Å, 1.0 μB", "r²SCAN in the perfect crystal": "4 In at 2.56–2.58 Å, 1.0 μB", "binding_eV": {"r²SCAN": 1.84, "HSE06": 1.94}}, "−2": {"r²SCAN at the core": "1 P + 3 In at 2.38–2.61 Å, 0.0 μB", "r²SCAN in the perfect crystal": "4 In at 2.51–2.52 Å, 0.0 μB", "binding_eV": {"r²SCAN": 1.98, "HSE06": 2.06}}}, "charge_levels": {"about": "Transitions between the charges that count, in eV above the perfect crystal's valence edge, so with no shallow, hydrogen-like ones. HSE06 has only the charges that r²SCAN makes stable in or near its gap, at the core or in the crystal. The core's are given only within the window in which the clean core stays neutral, as judged by the clean array's bands and by opening a bond to trap two carriers. Here it's narrowed by a deeper trap, which separate runs found by relaxing a guest's charged form without the guest.", "r²SCAN": {"crystal's_gap": 1.03, "in_the_perfect_crystal": {"+1/0": 0.26, "0/−1": 0.54, "−1/−2": 0.87}, "window": [0.49, 0.97], "at_the_core": {"−1/−2": 0.73}, "binding_eV_with_the_Fermi_level_at_the_window's_ends": [1.79, 1.98]}, "HSE06": {"crystal's_gap": 1.36, "in_the_perfect_crystal": {"+1/0": 0.52, "0/−1": 0.77, "−1/−2": 1.09}, "window": [0.55, 1.23], "at_the_core": {"0/−1": 0.75, "−1/−2": 0.97}, "binding_eV_with_the_Fermi_level_at_the_window's_ends": [1.91, 2.06]}}, "by_place": {"about": "r²SCAN's binding at each unlike place that it relaxed, with the charge 0 there and in the perfect crystal. It leaves out 4 where the defect didn't hold that charge or the other dislocation changed, which may be lower.", "columns": ["x from the core's middle (Å)", "y", "the clean site's volume (% over the crystal's)", "nearest atoms", "binding (eV)"], "rows": [[1.1, 0.0, -5.8, "1 P + 2 In at 2.33–2.79 Å, with 0 μB, for 2 in the crystal", 1.75], [-2.4, -3.7, -5.9, "4 In at 2.51–2.71 Å, with 0 μB, for 2 in the crystal", 0.2]]}, "structures_in_r²SCAN": {"about": "Of the main states. Atoms are given in Å from the guest, with z along the line, and at the core y normal to {111}. The crystal's nearest neighbours are 2.56 Å apart. A Löwdin charge depends on its basis, and suits only a comparison of the two places.", "clean_core": {"period_ang": 8.35, "in_8.35_ang_of_line": {"rings_of_3_4_5_or_7_atoms": {"5": 4, "7": 8}, "atoms_without_their_four_usual_neighbours": {"P bonded to 3 In and 1 P": 4}}, "shortest_and_longest_bonds_ang": {"In–P": [2.49, 2.71], "P–P": [2.24, 2.24]}, "least_and_greatest_bond_angle_deg": [92, 133]}, "at_the_core": {"ang_from_the_core's_middle": 1.1, "side": "level with its middle", "clean_site's_Voronoi_volume_percent_over_the_crystal's": -5.8, "clean_site's_neighbours": {"In": 3, "P": 1}, "electron's_potential_energy_at_the_clean_site_over_the_far_atoms'_eV": -0.92, "nearest_atoms": "1 P + 2 In at 2.33–2.79 Å", "ang_off_its_site": 0.38, "host_atoms_that_moved_over_0.3_bonds": 0, "Lowdin_charge_e": -0.08, "moment_added_to_the_cell_muB": 0.0, "atoms": ["Ga 0.00 0.00 0.00", "P 2.23 -0.02 0.66", "In -1.81 0.72 1.63", "In -0.30 0.78 -2.66", "In -1.04 -2.81 -1.09", "P 0.06 -3.30 1.11", "P -1.03 3.24 0.97", "In 2.50 -2.55 0.87", "In 3.35 0.91 -1.41", "P 2.05 0.00 -3.41", "P -4.13 -0.01 0.84", "In -1.21 -2.57 3.27", "In 3.15 0.95 2.86", "In 1.46 4.16 0.87", "P -1.96 -0.14 4.08", "P 2.80 3.43 -1.23"]}, "in_the_perfect_crystal": {"nearest_atoms": "4 In at 2.62–2.65 Å", "ang_off_its_site": 0.02, "host_atoms_that_moved_over_0.3_bonds": 0, "Lowdin_charge_e": -0.33, "moment_added_to_the_cell_muB": 2.0, "guest's_Hirshfeld_moment_muB": 0.5, "relaxation_volume_from_the_cell's_pressure_ang3": 8.8, "atoms": ["Ga 0.00 0.00 0.00", "In 2.44 0.95 0.11", "In -0.09 -2.62 -0.11", "In -1.29 0.79 -2.17", "In -1.17 0.95 2.18", "P 3.58 0.03 -2.03", "P 1.17 -3.38 2.04", "P -1.22 3.37 -2.08", "P -3.59 0.02 2.08", "P -0.01 -0.01 -4.23", "P 0.01 0.01 4.23", "P 1.20 -3.45 -2.14", "P 3.66 0.02 2.14", "P 2.44 3.49 0.02", "P -2.48 -3.46 -0.02", "P -1.22 3.49 2.12", "P -3.70 -0.02 -2.12"]}}, "notes_on_the_results": {"doubts": ["At the main charge, a state 0.08 eV lower in r²SCAN was set aside, as the other dislocation's bonds had changed in it."]}, "run_times": ["r²SCAN relaxation of the host alone in the dipole's cell, with a search for lower electronic states, in our DFT code (576 atoms): 53 s on one H100.", "a search of a defect's sites and shapes, with the learned potential PET-MAD, 2 runs (576 atoms): 171 to 223 s each on 16 vCPUs (AMD EPYC).", "r²SCAN relaxation of the defect in the dipole's cell, with a search for lower electronic states, in our DFT code, 15 runs (576 atoms): 53 to 547 s each on one H100.", "relaxations with a learned potential, and not DFT, 9 runs (576 atoms): 3 to 9 s each on one shared H100.", "HSE06 single point of the defect in the dipole's cell, with a search for lower electronic states, in our DFT code, 3 runs (576 atoms): 124 to 169 s each on one H100.", "HSE06 single point of the host alone in the dipole's cell, with a search for lower electronic states, in our DFT code (576 atoms): 114 s on one H100.", "r²SCAN relaxation of carriers that the clean core traps, in the dipole's cell, with a search for lower electronic states, in our DFT code (576 atoms): 789 s on one H100.", "r²SCAN relaxation of carriers that the clean core traps, in the dipole's cell, with a search for lower electronic states, in our DFT code (576 atoms): 63 s on one H200.", "HSE06 single point of carriers that the clean core traps, in the dipole's cell, with a search for lower electronic states, in our DFT code (576 atoms): 121 s on one H100.", "dielectric-dependent r²SCAN hybrid single point of the defect in the dipole's cell, with a search for lower electronic states, in our DFT code (576 atoms): 157 s on one H100.", "dielectric-dependent r²SCAN hybrid single point of the host alone in the dipole's cell, with a search for lower electronic states, in our DFT code (576 atoms): 139 s on one H200.", "r²SCAN relaxation of the host alone in the perfect supercell, with a search for lower electronic states, in our DFT code (576 atoms): 46 s on one H100.", "r²SCAN relaxation of the defect in the perfect supercell, with a search for lower electronic states, in our DFT code, 8 runs (576 atoms): 74 to 721 s each on one H200.", "r²SCAN relaxation of the defect in the perfect supercell, with a search for lower electronic states, in our DFT code, 3 runs (576 atoms): 51 to 650 s each on one H100.", "HSE06 single point of the defect in the perfect supercell, with a search for lower electronic states, in our DFT code, 4 runs (576 atoms): 110 to 261 s each on one H200.", "HSE06 single point of the host alone in the perfect supercell, with a search for lower electronic states, in our DFT code (576 atoms): 111 s on one H200.", "HSE06 single point of the defect in the perfect supercell, with a search for lower electronic states, in our DFT code (576 atoms): 135 s on one H100.", "dielectric-dependent r²SCAN hybrid single point of the defect in the perfect supercell, with a search for lower electronic states, in our DFT code (576 atoms): 180 s on one H200.", "dielectric-dependent r²SCAN hybrid single point of the host alone in the perfect supercell, with a search for lower electronic states, in our DFT code (576 atoms): 148 s on one H200."]}